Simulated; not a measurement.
{"formula": "Ce2ON", "space_group": "R-3m", "property": "magnetic ground state among collinear orders", "method": {"name": "r²SCAN", "program": "dft", "known_error": "On compounds of Ce, Yb and the actinides in our tests, it told rightly whether a magnet has a net moment or is an antiferromagnet in 29 of 41, and gave moments to 30 of 43 that have no magnetic order. Its competing phases and elements may have used any of our builds. Put on one zero, their energies agreed within 0.13 meV per atom in nine of ten, but about one magnetic run in fifty ended in another state."}, "notes": ["The moments are spins alone, and a site's is that within a sphere whose radius is about 0.4 of its atom's shortest bond.", "r²SCAN leaves the 4f electron of trivalent Ce at the Fermi level, which can make an insulator a metal. A partly filled 4f shell has several states in r²SCAN, and a calculation can end in one that is up to 0.1 eV per atom above the lowest.", "r²SCAN can give a metal moments that are too large, or that the real one lacks, and can choose the wrong order.", "The moment on Ce is the spin alone, without the orbital moment, which opposes the spin and is usually larger."], "caution": "Some of these results are doubtful; see the notes after them.", "values": {"magnetic_order": "antiferromagnetic", "kind_of_order_is_decided_in_this_method": true, "net_moment_μB_per_formula_unit": 0.0, "site_moments_μB": {"Ce": [0.7, -0.7]}, "list_of_orders": [{"order": "the ground state's order (spins opposed in 2/3 of the Ce–Ce pairs at 3.54 Å, 2/3 at 3.63 Å, none at 5.04 Å and none at 5.10 Å)", "energy_meV_per_magnetic_atom": -21}, {"order": "spins opposed in 2/3 of the Ce–Ce pairs at 3.54 Å, 1/3 at 3.63 Å, none at 5.04 Å and all at 5.10 Å", "energy_meV_per_magnetic_atom": -16.4}, {"order": "spins opposed in 1/3 of the Ce–Ce pairs at 3.54 Å, 2/3 at 3.63 Å, all at 5.04 Å and none at 5.10 Å", "energy_meV_per_magnetic_atom": -14.9}, {"order": "spins opposed in 1/3 of the Ce–Ce pairs at 3.54 Å, 1/3 at 3.63 Å, all at 5.04 Å and all at 5.10 Å", "energy_meV_per_magnetic_atom": -7.8}, {"order": "parallel spins", "energy_meV_per_magnetic_atom": 0}]}, "structure": {"cell": {"a": 3.575, "c": 17.505}, "sites": [["Ce", "6c", 0, 0, 0.2485], ["O", "3a", 0, 0, 0], ["N", "3b", 0, 0, 0.5]], "relaxed_in": "r²SCAN", "starting_structure": "a calculated one from the Alexandria database"}, "ground_state": {"method": "r²SCAN", "program": "dft", "energy_above_hull_meV_per_atom": 0}, "notes_on_the_results": {"notes": ["By their coarse meshes of k-points, the list's energies can be several meV off.", "Spins are opposed in 2/3 of the Ce–Ce pairs at 3.53 Å and in 2/3 at 3.58 Å. The spins form alternating (110) layers, 1.8 Å apart. The pairs that O or N bridges at over 140° are Ce–N–Ce at 5.02 Å (180°), all parallel; and Ce–O–Ce at 5.09 Å (180°), all parallel.", "This is the lowest state found from nine collinear starts. The list's distances and energies, per Ce, are from rougher runs with fewer k-points, on the structure relaxed from parallel spins. With the two compared states relaxed and with the full k-points, this state lies 23 meV per Ce below parallel spins. The list leaves out further states, from −7.7 up."]}}